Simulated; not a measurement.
{"formula": "LaMgPtAl", "space_group": "Cmc2_1", "property": "optical response and colour of a metal", "method": {"name": "r²SCAN", "program": "dft", "known_error": "In our tests on 21 metals, its reflectance near 633 nm missed the measured one by 4 percentage points in the median, but by 19 to 28 in copper, TiN and AuAl₂, and in an earlier test by 38 in VN."}, "notes": ["The spectrum is that of independent particles, without local fields or spin–orbit coupling. The free electrons' damping isn't calculated, but taken as 0.1 eV. The transitions between bands are smeared by 0.1 eV, and their lifetimes, which would smooth peaks and dips, are left out.", "A reflectance is a flat surface's at normal incidence, and the colour is that of its mirror reflection in daylight. They and ε are means over polarisations. The film is free-standing and has that mean ε, and the sunlight is AM1.5G. The sphere is far smaller than the wavelength, and a value for a range is a mean over photon energy.", "r²SCAN misplaces the f levels of La, so the transitions from or to them are unreliable.", "The lowest plasmon is taken as the first energy at which ε₁ rises through zero with an ε₂ under 2, or under 5 if that zero is sharp. The strongest peak of energy loss can lie far higher. Over 8 eV ε₁ often grazes zero, so the plasmon can be many eV wide, and another zero could have counted. Its energy hasn't been tested against measurement."], "structure": {"cell": {"a": 4.441, "b": 10.36, "c": 7.611}, "sites": [["La", "4a", 0, 0.0614, 0], ["Mg", "4a", 0, 0.3455, 0.1814], ["Pt", "4a", 0, 0.218, 0.4865], ["Al", "4a", 0, 0.3386, 0.7934]], "relaxed_in": "r²SCAN", "starting_structure": "a calculated one from the Open Quantum Materials Database"}, "values": {"unscreened_plasma_energy_of_free_electrons_eV": 3.13, "least_unscreened_plasma_energy_over_polarisations_eV": 2.88, "polarisation_of_plasmon_and_onset": "along a", "lowest_plasmon_eV": 12.68, "interband_onset_eV": null, "reflectance_percent": {"450 nm": 56, "550 nm": 55, "633 nm": 55, "650 nm": 54}, "permittivity_at_633_nm": {"ε1": 0.88, "ε2": 22}, "interband_ε2": {"0.5 eV": 70, "0.75 eV": 47, "1 eV": 29, "1.25 eV": 23, "1.5 eV": 23, "2 eV": 21, "3 eV": 12, "5 eV": 6.9}, "colour_CIELAB": {"L*": 79, "a*": -1, "b*": 0, "C*": 1}, "sunlight_absorbed_by_an_opaque_piece_percent": 43, "daylight_through_a_10_nm_film_percent": 22, "width_of_hyperbolic_range_eV": 0.0, "absorption_of_a_small_sphere_in_water_um2_per_um3": {"400 to 700 nm": 17, "700 to 1350 nm": 5.9}, "mean_interband_ε2_from_800_to_2500_nm": 36}, "ground_state": {"method": "r²SCAN", "program": "dft", "energy_above_hull_meV_per_atom": 14, "magnetic_order": "none"}, "notes_on_the_results": {"notes": ["The free electrons' plasma energy is 3.13 eV (3.3 along a, 2.9 along b and 3.2 along c). The plasmon is given for light polarised along a, where the crystal conducts best. That polarisation's ε₁ first rises through zero at 0.34 eV, but with an ε₂ of 122 that is too damped to count as a plasmon. The lowest zero that is sharp, or has little loss, is the plasmon at 12.68 eV.", "Up to 8 eV, the mean ε₂ of the transitions between bands has a local peak of 72 at 0.4 eV. For light polarised along a, the ε₂ of the transitions between bands is already over 1 at 0.3 eV, the lowest energy that is looked at, so no onset is given. A clear window, in which it stays under 1 just above the plasmon, is looked for only where the plasmon lies under 5 eV.", "At 633 nm, by axis, ε is −3.5 + 20i along a, 0.72 + 26i along b and 5.5 + 19i along c. Depending on the polarisation, it reflects 57% along a, 57% along b and 49% along c, a contrast of 8 points.", "The absorption of a small sphere of it in water has no strong, clear peak between 0.5 and 5 eV, but rises to 67 μm² per μm³ by 5 eV. The sphere's plasmon needs ε₁ near −3.5 and a small ε₂.", "From 0.34 eV to 2.35 eV, ε₁ is negative for one polarisation and positive for another, and that is the widest of several such stretches. But to count as hyperbolic it has to be larger in size than ε₂ in both, and no such range is 0.05 eV wide. Within that stretch it comes nearest at 1.22 eV, where ε is −7.0 + 23i along a, 8.1 + 27i along b and −2.1 + 20i along c."]}, "run_times": {"this_property": ["r²SCAN single point with independent-particle optics (8 atoms, 400 k-points, 200-point k-mesh for the optics, 127 bands, k·p interpolation between the k-points): 2.5 min on 4 vCPUs (AMD EPYC)."]}}